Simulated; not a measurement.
{"formula": "PbCrAsO6", "space_group": "P312", "property": "relaxed structure and formation energy", "method": {"name": "r²SCAN+U (U = 1 eV on Cr)", "program": "dft", "known_error": "On oxides and halides with a U in our tests, it missed measured formation enthalpies by 0.03 eV per atom and volumes by 1% on average. Its competing phases and elements may have used any of our builds. Put on one zero, their energies agreed within 0.13 meV per atom in nine of ten, but about one magnetic run in fifty ended in another state."}, "notes": ["DFT took every step of the relaxation. No distortion of lower symmetry was looked for, except any that an order of spins or orbitals brings, so the crystal may be unstable against one.", "The values with spin–orbit coupling rest on a further run, with no atom moved and the spins started along c. All the others leave it out. In our tests on four compounds of Pb, formation energies lay 0.12 eV per atom below measured enthalpies on average without the coupling, and 0.03 below with it.", "The hull is built from a list of measured and predicted phases of these elements, in the same method. Most of those were relaxed by a learned potential and then loosely by DFT, which in a few left the potential's cell as it was.", "The energies of the metals with a U, and of O₂, F₂ and Cl₂, each have a shift that is fitted to measured formation enthalpies.", "The formation energy is relative to fcc Pb, Cr's fitted energy, black As (not its usual form) and O₂'s fitted energy.", "Our list of phases has no other structure of this formula, so none was compared.", "Its gap is called direct or indirect in the zone of the magnetic cell, which is twice as large as the crystal's primitive cell and folds its bands.", "r²SCAN+U can choose the wrong magnetic order, or give one to a crystal that really has none."], "caution": "Some of these results are doubtful; see the notes after them.", "structure": {"cell": {"a": 4.949, "c": 5.279}, "sites": [["Pb", "1a", 0, 0, 0], ["Cr", "1d", "1/3", "2/3", 0.5], ["As", "1f", "2/3", "1/3", 0.5], ["O", "6l", 0.397, 0.0044, 0.6986]], "relaxed_in": "r²SCAN+U (U = 1 eV on Cr)", "before_relaxation": {"source": "a calculated one from the Alexandria database", "space_group": "P312", "cell": {"a": 5.032, "c": 5.339}, "sites": [["Pb", "1a", 0, 0, 0], ["Cr", "1d", "1/3", "2/3", 0.5], ["As", "1f", "2/3", "1/3", 0.5], ["O", "6l", 0.3953, 0.0046, 0.6995]]}}, "values": {"formation_energy_eV_per_atom": -1.566, "energy_above_hull_meV_per_atom": 93, "band_gap_eV": 0.24, "gap_is_direct": true, "least_direct_gap_eV": 0.24, "density_g_per_cm3": 6.38, "volume_Å3_per_atom": 12.44, "magnetic_order": "antiferromagnetic", "kind_of_order_is_decided_in_this_method": true, "net_moment_μB_per_formula_unit": 0.0, "formation_energy_with_spin_orbit_eV_per_atom": -1.525, "band_gap_with_spin_orbit_eV": 0.21, "dimensions_of_bonding": 3, "is_polar": false, "nearest_neighbours_Å": {"As–O": 1.83, "Cr–O": 1.86, "Pb–O": 2.52}, "neighbours": {"Pb": "6 O at 2.52 Å [PbO₆ octahedron, angles 84 to 96°]", "Cr": "6 O at 1.86 Å [CrO₆ octahedron, angles 78 to 102°]", "As": "6 O at 1.83 Å [AsO₆ octahedron, angles 79 to 102°]", "O": "1 As at 1.83 Å, 1 Cr at 1.86 Å (As–O–Cr 101°) and 1 Pb at 2.52 Å"}, "shortest_distances_of_other_pairs_Å": {"Pb–Cr": 3.89}, "lowest_mixture_of_other_formulas": [{"formula": "PbAs2O6", "space_group": "P-31m", "share_of_atoms": 0.4, "formation_energy_eV_per_atom": -1.492, "structure_is_from": "the Materials Project"}, {"formula": "PbCrO4", "space_group": "P2_1/c", "share_of_atoms": 0.4, "formation_energy_eV_per_atom": -1.692, "structure_is_from": "the Materials Project"}, {"formula": "Cr2AsO6", "space_group": "P2_1", "share_of_atoms": 0.2, "formation_energy_eV_per_atom": -1.924, "structure_is_from": "our own calculations"}], "energy_above_that_mixture_meV_per_atom": 93, "lower_form_from_a_second_start": {"space_group": "P312", "cell": {"a": 4.988, "c": 4.586}, "sites": [["Pb", "1a", 0, 0, 0], ["Cr", "1d", "1/3", "2/3", 0.5], ["As", "1f", "2/3", "1/3", 0.5], ["O", "6l", 0.3733, 0.0164, 0.7237]]}}, "notes_on_the_results": {"notes": ["Through its 6 O, Pb shares corners with 6 Cr and 6 As. Through its 6 O, Cr shares edges with 3 As, and corners with 6 Pb. Through its 6 O, As shares edges with 3 Cr, and corners with 6 Pb.", "Started from a learned potential's guess instead, DFT relaxes the crystal into another form, with space group P312 and 10.98 Å³ per atom, which is 25 meV per atom lower, and which the energy above the hull doesn't count. That form is antiferromagnetic, with moments of up to 2.30 μB within atomic spheres.", "Neighbours in that form: Pb has 6 O at 2.22 Å [PbO₆ octahedron]. Cr has 6 O at 1.95 Å [CrO₆ octahedron, angles 78 to 95°]. As has 6 O at 1.84 Å [AsO₆ octahedron, angles 84 to 93°]. O has 1 As at 1.84 Å, 1 Cr at 1.95 Å (As–O–Cr 99°) and 1 Pb at 2.22 Å. The shortest Pb–Cr distance is 3.68 Å.", "The other values and the later notes are of the crystal, and not of that form.", "Occupations of the d shells' natural orbitals, out of 1 for each spin, with U = 1 eV on Cr: Cr, majority 0.96, 0.48 × 2, 0.43 × 2 and minority 0.38 × 2, 0.26 × 2, 0.15.", "The electrons with a U may settle in several states, and this is the lowest that a search found in this cell.", "Spin–orbit coupling changes the gap by at most a third, and on average narrows the direct gaps by under a third of the least one, so the bands are taken not to be inverted by it.", "In our tests on oxides of tetravalent or pentavalent Cr, so narrow a gap in r²SCAN with a U was typically a quarter of HSE06's. So it may be several times too narrow, though the only one that we could set against measurement was too wide."]}, "run_times": {"relaxation_and_ground_state": ["The learned potential PET-OMat, first guess at the structure, which DFT may not use (9 atoms): 7 s on 4 vCPUs (AMD EPYC).", "r²SCAN+U single point, 30 runs: from 11 s (9 atoms, 96 k-points, spin-polarised) to 46 s (9 atoms, 8×8×8 k-mesh, spin-polarised) on 4 vCPUs (Intel Xeon), summing to 11 min.", "r²SCAN+U single point, 14 runs (spin-polarised): from 6 s (18 atoms, 96 k-points, light settings) to 47 s (36 atoms, 96 k-points, light settings) on 16 vCPUs, summing to 4.4 min.", "r²SCAN+U search for the lowest filling of the orbitals, 4 runs (spin-polarised, light settings): from 8 s (9 atoms, 36 k-points) to 62 s (9 atoms, 3×3×3 k-mesh) on 4 vCPUs (Intel Xeon), summing to 1.9 min.", "r²SCAN+U relaxation, 3 runs (spin-polarised): from 17 s (9 atoms, 448 k-points, 5 steps) to 72 s (18 atoms, 196 k-points, 5 steps) on 16 vCPUs (Intel Xeon), summing to 1.9 min.", "r²SCAN+U relaxation (9 atoms, 81 k-points, spin-polarised, 6 steps): 21 s on 4 vCPUs (Intel Xeon).", "r²SCAN+U single point with band energies, 2 runs (18 atoms, 500 k-points, spin-polarised): 21 s (bands at 9 k-points) and 32 s (bands at 86 k-points) on 16 vCPUs (Intel Xeon).", "r²SCAN+U single point with band energies (18 atoms, 75 k-points, bands at 10 k-points, spin-polarised): 34 s on 4 vCPUs (Intel Xeon).", "r²SCAN+U+SOC single point with band energies, 2 runs (18 atoms, 75 k-points): 8 s (bands at 10 k-points) and 14 s (with a search for the band edges over many further k-points) on 16 vCPUs.", "Together these used 3.0 vCPU-hours."]}}